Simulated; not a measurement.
{"material": "amorphous SiO₂/largely crystalline HfO₂ with an oxide layer of 75% Zr and 25% Nb", "family": "dipole layers between amorphous silica and largely crystalline hafnia", "design": {"dopant": "Nb", "codopant": "Zr", "share": 75}, "added_cations_1e14_per_cm2": {"Nb": 1.81, "Zr": 5.44}, "method": "Learned potentials made this structure. NEP89 quenched the two films, and PET-MAD relaxed them, and then, with every mass set to 25 u, melted the middle of the stack at 5000 K, held it at 3200 K for 4.5 ps, cooled it to 1400 K in 9 ps and then to 100 K, and relaxed it. r²SCAN at 500 eV (PAW, Γ point, dipole correction) then relaxed it for up to 12 steps, towards 0.12 eV/Å. Atoms tagged 0 stayed where the potentials put them, and those tagged 2 moved as one body. The undoped stacks' and crystalline oxides' values were calculated beforehand in the DFT code, with the same PAW files. A threshold shift is the vacuum step of a blank, which is the same stack with a layer of HfO₂, less this stack's.", "check_against_measurements": "This method missed its check: for six elements, differences between mean shifts were 0.32 V off, where 0.25 was allowed and predicting no change gives 0.44. That supports a large change's direction, and not its size. The other quantities are unchecked. No measured shift was compared for Nb. No measured shift was compared for Zr.", "limits": "There is no silicon channel, gate metal or fixed charge, and the layer was put at the interface by hand. The potentials have no explicit long-range electrostatics. PET-MAD's energies favour large dipoles more than r²SCAN's do, so it probably exaggerates differences between layers. The slab's free faces can set its gap. The melt's height is fixed by an assumed volume for each oxide, which the added thickness mostly repeats.", "note": "This is one small glass. Its step scatters from glass to glass by 0.6 to 1.2 V, depending on the layer, so only the mean of many is a prediction. A state's shares are as the DFT code divides it among the atoms, and another division would give other shares.", "zero_of_the_shifts": "The blank only adds HfO₂ to HfO₂, which should shift nothing, yet its vacuum step lies 0.26 ± 0.05 V from that of the stack with no layer, for an unknown cause. So the zero of these shifts is unsure by about that much, and those from the blank were mostly more negative than the measured ones. This layer's mean shift is negative from the blank and positive from the stack with no layer, so the calculation doesn't show which way it moves a threshold.", "threshold_shift_of_all_cells_V": {"mean": -0.087, "standard_error": 0.065, "cells": 128, "mean_from_the_stack_with_no_layer": 0.178}, "r2SCAN": {"vacuum_step_hafnia_less_silica_eV": -0.767, "slab_gap_eV": 3.276, "highest_filled_state_shares": {"O": 0.94, "Si": 0.0, "Hf": 0.05, "Zr": 0.01, "Nb": 0.0}, "lowest_empty_state_shares": {"O": 0.31, "Si": 0.0, "Hf": 0.08, "Zr": 0.01, "Nb": 0.6}, "threshold_shift_V": -0.758, "largest_force_left_eV_per_angstrom": 0.093, "dopants": {"Nb": {"effective_coordination_number": 4.45, "oxygen_bond_angstrom": 1.901, "share_of_its_oxygens_on_Si": 0.0, "share_of_its_oxygens_on_Hf": 0.8}, "Zr": {"effective_coordination_number": 5.09, "oxygen_bond_angstrom": 2.068, "share_of_its_oxygens_on_Si": 0.42, "share_of_its_oxygens_on_Hf": 0.5}}, "Si_O_Si_bridges": 41, "oxygens_on_one_Si": 14, "O_O_bonds": 0}, "structure_from_the_learned_potentials": {"cell_angstrom": [10.5, 10.5, 29.0], "elements": "O Si Si O O O Si O O O O Si O Si Si O Si Si O O O Si Si O O O O O O O O O Si O O O Si Si O O O Si O O O O Si O Si O Si O O O O Si O O Si Si O O Si Si O O Si O Si O O O Hf O O Hf O O Hf O O O Hf Hf Hf O O Hf O O Hf O O Hf O O O Hf O O O O O O Hf Hf O O O O O O O O O O O Hf Hf O O O O O O Hf Hf O O Hf O O Hf Hf Hf O O O O Hf O Hf Hf Hf O Zr O O Zr O O O O Zr O O Nb O O O O Zr Nb Zr O O O O Zr", "tags": "1101111001111010111110111011011110010100000000110000011001111100100100001221221122211221221112221111111221112112122212211121221222112222211112211111111111111111111111111", "positions_angstrom": [[1.242, 2.127, 9.267], [1.802, 8.322, 9.292], [0.545, 3.571, 8.693], [0.165, 3.143, 12.577], [0.318, 4.683, 9.854], [6.291, 0.652, 12.041], [5.195, 1.809, 11.683], [4.433, 6.752, 5.106], [5.133, 9.379, 5.602], [10.282, 10.409, 10.183], [4.836, 5.456, 9.322], [10.347, 6.164, 10.31], [9.994, 7.884, 16.296], [8.955, 9.348, 6.743], [6.238, 9.57, 11.627], [5.259, 4.156, 5.162], [2.324, 7.692, 15.482], [0.044, 9.265, 15.513], [1.628, 1.37, 14.996], [5.025, 1.596, 10.046], [10.072, 6.092, 11.922], [8.358, 6.497, 7.996], [8.685, 0.689, 14.243], [6.78, 5.79, 11.912], [3.964, 1.646, 12.676], [4.256, 7.725, 7.544], [8.882, 6.473, 9.577], [0.59, 7.579, 10.1], [6.817, 6.023, 7.92], [1.532, 1.066, 11.681], [1.422, 8.826, 14.745], [5.499, 8.811, 12.85], [5.822, 0.369, 9.31], [9.848, 2.943, 7.719], [9.446, 10.3, 7.957], [2.156, 8.116, 17.094], [4.066, 5.213, 5.54], [1.243, 0.659, 10.183], [5.896, 3.523, 7.573], [5.955, 1.586, 5.647], [10.474, 4.151, 5.43], [6.244, 3.152, 6.027], [1.408, 8.662, 7.78], [2.59, 8.597, 5.539], [10.284, 9.016, 5.817], [8.441, 7.936, 7.317], [6.912, 4.257, 11.435], [9.236, 2.094, 10.246], [6.064, 0.06, 6.261], [7.864, 3.404, 5.84], [1.165, 8.214, 6.247], [2.559, 4.74, 5.093], [1.379, 4.453, 7.596], [7.449, 0.525, 9.384], [9.191, 1.913, 15.184], [1.242, 4.994, 6.044], [0.971, 6.608, 6.076], [2.774, 6.985, 9.327], [9.315, 2.473, 11.85], [9.059, 0.611, 9.385], [5.477, 9.528, 10.179], [7.047, 4.155, 9.816], [9.262, 3.897, 6.504], [3.867, 6.323, 8.333], [2.198, 9.82, 9.835], [5.434, 0.229, 7.76], [4.122, 8.143, 5.946], [8.855, 1.191, 12.706], [6.134, 4.733, 8.634], [9.126, 5.378, 7.146], [7.634, 10.082, 6.104], [3.843, 5.244, 7.139], [5.706, 9.362, 14.723], [5.419, 7.706, 22.091], [5.418, 10.429, 21.897], [1.939, 0.116, 19.775], [8.918, 7.705, 22.089], [7.17, 5.219, 23.852], [1.614, 4.508, 19.662], [9.4, 2.546, 17.652], [8.921, 10.429, 21.898], [0.168, 2.778, 23.902], [8.918, 3.926, 23.479], [8.956, 2.185, 19.57], [8.569, 3.644, 16.205], [3.667, 5.22, 23.852], [8.916, 2.455, 22.089], [8.417, 6.709, 15.723], [3.668, 8.028, 23.904], [7.168, 2.778, 23.907], [8.696, 9.293, 19.93], [6.681, 9.192, 19.923], [5.713, 3.32, 11.93], [8.92, 9.175, 23.481], [0.169, 8.028, 23.904], [0.169, 10.47, 23.854], [1.728, 5.705, 18.02], [3.74, 9.548, 17.284], [6.617, 7.795, 15.689], [3.51, 3.956, 19.952], [0.274, 6.278, 20.1], [6.892, 5.3, 16.087], [0.651, 9.026, 19.559], [0.167, 5.22, 23.852], [1.919, 3.925, 23.478], [8.797, 5.464, 19.55], [4.524, 0.235, 15.66], [1.652, 3.152, 17.947], [7.168, 10.468, 23.854], [5.05, 7.965, 17.685], [7.165, 1.37, 20.363], [8.92, 5.179, 21.895], [8.845, 0.264, 18.816], [1.919, 10.428, 21.897], [5.419, 5.18, 21.896], [5.419, 2.455, 22.092], [7.019, 6.435, 20.287], [5.419, 3.926, 23.479], [7.168, 6.591, 22.378], [3.984, 5.518, 15.935], [3.828, 6.61, 20.338], [0.317, 1.283, 20.247], [1.919, 2.454, 22.089], [0.115, 10.284, 16.735], [3.668, 2.779, 23.905], [3.668, 1.339, 22.38], [5.411, 4.292, 19.855], [7.169, 8.027, 23.906], [1.918, 5.179, 21.896], [1.919, 9.175, 23.48], [10.178, 3.858, 19.864], [3.619, 1.202, 20.341], [0.168, 6.59, 22.378], [5.419, 9.176, 23.481], [0.167, 1.34, 22.379], [1.918, 7.706, 22.088], [3.668, 10.469, 23.855], [3.794, 2.956, 16.301], [5.37, 2.491, 18.671], [5.325, 7.604, 19.648], [7.547, 3.85, 19.594], [7.168, 1.34, 22.38], [3.668, 6.591, 22.378], [5.435, 0.492, 19.758], [5.472, 0.158, 17.8], [0.5, 7.469, 18.347], [0.439, 3.787, 15.702], [9.656, 9.897, 14.343], [2.264, 4.422, 16.42], [7.216, 0.101, 14.615], [2.243, 4.035, 13.877], [8.289, 3.707, 12.06], [9.027, 5.377, 17.477], [2.122, 2.091, 13.266], [3.873, 9.346, 19.415], [8.519, 7.489, 13.917], [5.207, 1.934, 16.826], [6.746, 2.661, 16.174], [9.072, 5.047, 14.707], [5.462, 5.645, 18.379], [3.917, 8.124, 15.344], [0.438, 4.826, 13.819], [5.409, 6.367, 16.58], [8.211, 7.12, 12.102], [1.633, 6.258, 15.115], [2.37, 0.463, 17.819], [7.689, 8.884, 11.418], [8.974, 7.612, 18.85], [0.688, 1.691, 16.705]]}, "structure_after_r2SCAN": {"cell_angstrom": [10.5, 10.5, 29.0], "elements": "O Si Si O O O Si O O O O Si O Si Si O Si Si O O O Si Si O O O O O O O O O Si O O O Si Si O O O Si O O O O Si O Si O Si O O O O Si O O Si Si O O Si Si O O Si O Si O O O Hf O O Hf O O Hf O O O Hf Hf Hf O O Hf O O Hf O O Hf O O O Hf O O O O O O Hf Hf O O O O O O O O O O O Hf Hf O O O O O O Hf Hf O O Hf O O Hf Hf Hf O O O O Hf O Hf Hf Hf O Zr O O Zr O O O O Zr O O Nb O O O O Zr Nb Zr O O O O Zr", "tags": "1101111001111010111110111011011110010100000000110000011001111100100100001221221122211221221112221111111221112112122212211121221222112222211112211111111111111111111111111", "positions_angstrom": [[1.226, 2.119, 9.272], [1.79, 8.313, 9.295], [0.545, 3.571, 8.693], [0.072, 3.049, 12.569], [0.303, 4.68, 9.854], [6.146, 0.615, 12.029], [5.112, 1.817, 11.659], [4.433, 6.752, 5.106], [5.133, 9.379, 5.602], [10.249, 10.378, 10.193], [4.835, 5.456, 9.319], [10.326, 6.155, 10.321], [9.721, 7.835, 16.281], [8.955, 9.348, 6.743], [6.1, 9.536, 11.624], [5.259, 4.156, 5.162], [2.041, 7.632, 15.419], [-0.238, 9.21, 15.478], [1.426, 1.272, 14.946], [4.984, 1.597, 10.019], [10.015, 6.068, 11.923], [8.358, 6.497, 7.996], [8.437, 0.64, 14.168], [6.724, 5.782, 11.87], [3.865, 1.723, 12.638], [4.256, 7.725, 7.544], [8.873, 6.478, 9.573], [0.584, 7.559, 10.104], [6.817, 6.023, 7.92], [1.487, 1.021, 11.679], [1.123, 8.756, 14.694], [5.308, 8.769, 12.805], [5.791, 0.356, 9.314], [9.848, 2.943, 7.719], [9.446, 10.3, 7.957], [1.87, 8.021, 17.034], [4.066, 5.213, 5.54], [1.21, 0.639, 10.18], [5.896, 3.523, 7.573], [5.955, 1.586, 5.647], [10.474, 4.151, 5.43], [6.244, 3.152, 6.027], [1.408, 8.662, 7.78], [2.59, 8.597, 5.539], [10.284, 9.016, 5.817], [8.441, 7.936, 7.317], [6.88, 4.246, 11.418], [9.189, 2.063, 10.221], [6.064, 0.06, 6.261], [7.864, 3.404, 5.84], [1.165, 8.214, 6.247], [2.559, 4.74, 5.093], [1.379, 4.453, 7.596], [7.421, 0.466, 9.394], [8.921, 1.883, 15.081], [1.242, 4.994, 6.044], [0.971, 6.608, 6.076], [2.767, 6.98, 9.319], [9.224, 2.417, 11.831], [9.028, 0.577, 9.392], [5.398, 9.508, 10.147], [7.046, 4.139, 9.803], [9.262, 3.897, 6.504], [3.867, 6.323, 8.333], [2.177, 9.812, 9.831], [5.434, 0.229, 7.76], [4.122, 8.143, 5.946], [8.676, 1.134, 12.629], [6.134, 4.733, 8.634], [9.126, 5.378, 7.146], [7.634, 10.082, 6.104], [3.843, 5.244, 7.139], [5.482, 9.275, 14.691], [5.1, 7.536, 22.025], [5.099, 10.26, 21.831], [1.638, -0.042, 19.71], [8.6, 7.536, 22.023], [6.852, 5.05, 23.786], [1.345, 4.388, 19.606], [9.206, 2.411, 17.589], [8.602, 10.259, 21.832], [-0.151, 2.609, 23.836], [8.6, 3.757, 23.413], [8.669, 2.038, 19.482], [8.343, 3.536, 16.185], [3.349, 5.05, 23.786], [8.598, 2.285, 22.023], [8.185, 6.605, 15.714], [3.349, 7.858, 23.838], [6.849, 2.608, 23.842], [8.368, 9.16, 19.862], [6.365, 9.032, 19.87], [5.684, 3.308, 11.906], [8.601, 9.006, 23.415], [-0.15, 7.858, 23.838], [-0.149, 10.301, 23.789], [1.483, 5.612, 17.974], [3.463, 9.448, 17.208], [6.377, 7.686, 15.628], [3.242, 3.838, 19.932], [-0.022, 6.142, 20.047], [6.678, 5.201, 16.092], [0.374, 8.872, 19.467], [-0.151, 5.051, 23.786], [1.6, 3.756, 23.413], [8.52, 5.326, 19.498], [4.29, 0.152, 15.606], [1.453, 3.07, 17.916], [6.85, 10.299, 23.788], [4.78, 7.844, 17.605], [6.862, 1.227, 20.299], [8.602, 5.01, 21.829], [8.516, 0.113, 18.728], [1.601, 10.259, 21.831], [5.1, 5.01, 21.83], [5.1, 2.285, 22.026], [6.687, 6.24, 20.213], [5.1, 3.757, 23.413], [6.849, 6.421, 22.313], [3.74, 5.46, 15.809], [3.479, 6.498, 20.272], [0.008, 1.111, 20.175], [1.6, 2.285, 22.024], [-0.163, 10.244, 16.681], [3.35, 2.609, 23.839], [3.35, 1.17, 22.314], [5.133, 4.135, 19.787], [6.85, 7.858, 23.84], [1.599, 5.01, 21.83], [1.6, 9.006, 23.414], [9.906, 3.71, 19.808], [3.306, 1.044, 20.279], [-0.151, 6.42, 22.312], [5.101, 9.007, 23.415], [-0.152, 1.17, 22.313], [1.6, 7.537, 22.022], [3.35, 10.3, 23.79], [3.566, 2.862, 16.254], [5.068, 2.345, 18.635], [4.991, 7.457, 19.581], [7.291, 3.697, 19.43], [6.849, 1.171, 22.315], [3.349, 6.421, 22.312], [5.133, 0.347, 19.702], [5.204, 0.026, 17.748], [0.206, 7.317, 18.277], [0.238, 3.68, 15.676], [9.38, 9.833, 14.3], [2.052, 4.349, 16.374], [6.964, 0.042, 14.535], [2.055, 3.988, 13.942], [8.257, 3.7, 12.041], [8.862, 5.287, 17.433], [2.005, 2.059, 13.279], [3.578, 9.209, 19.325], [8.359, 7.393, 13.91], [4.962, 1.813, 16.776], [6.53, 2.547, 16.198], [8.869, 4.96, 14.707], [5.108, 5.499, 18.312], [3.621, 8.094, 15.273], [0.232, 4.756, 13.818], [5.162, 6.252, 16.532], [8.144, 7.118, 12.078], [1.345, 6.198, 15.065], [2.105, 0.368, 17.761], [7.571, 8.886, 11.452], [8.665, 7.472, 18.806], [0.511, 1.613, 16.67]]}, "run_times": ["melt and quench of 2 cells with the learned potential PET-MAD, 64 runs (169 atoms): 2,537 to 5,374 s each on 4 vCPUs (AMD EPYC, Intel Xeon).", "r²SCAN relaxation, 128 runs (169 atoms): 93 to 1,081 s each on 16 vCPUs (AMD EPYC, Intel Xeon).", "HSE06 single point, 4 runs (169 atoms): 486 to 819 s each on 16 vCPUs (AMD EPYC, Intel Xeon)."]}